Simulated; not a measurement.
{"formula": "Ba2GaSe4", "space_group": "P2_1/m", "property": "relaxed structure and formation energy", "method": {"name": "r²SCAN+rVV10", "program": "dft"}, "notes": ["A learned potential took the relaxation's first steps, and DFT finished it. No distortion of lower symmetry was looked for, except any that an order of spins or orbitals brings, so the crystal may be unstable against one.", "The hull is built from a list of measured and predicted phases of these elements, in the same method. Most of those were relaxed by a learned potential and then loosely by DFT, which in a few left the potential's cell as it was.", "The states at the Fermi level are averaged over about 0.1 eV.", "A label such as Ba1 counts that element's sites, in the structure's order.", "The formation energy is relative to bcc Ba, α-Ga and trigonal Se."], "values": {"formation_energy_eV_per_atom": -1.654, "energy_above_hull_meV_per_atom": 35, "cohesive_energy_eV_per_atom": 4.27, "band_gap_eV": 0.0, "states_at_fermi_level_per_eV_per_atom": 0.07, "unenhanced_sommerfeld_coefficient_mJ_per_K2_per_mol_of_atoms": 0.17, "density_g_per_cm3": 5.27, "volume_Å3_per_atom": 29.72, "magnetic_order": "none", "dimensions_of_bonding": 3, "is_polar": false, "nearest_neighbours_Å": {"Ga–Se": 2.36, "Ba–Se": 3.23}, "neighbours": {"Ba1": "8 Se at 3.30 to 3.48 Å", "Ba2": "8 Se at 3.23 to 3.40 Å", "Ga": "4 Se (1 at 2.36, 1 at 2.38 and 2 at 2.45 Å) [GaSe₄, with angles of 85, 110, 111 and 123°]", "Se1": "1 Ga at 2.36 Å and 4 Ba (2 at 3.34, 1 at 3.37 and 1 at 3.48 Å)", "Se2": "1 Ga at 2.38 Å and 4 Ba (1 at 3.23 and 3 at 3.30 Å)", "Se3": "1 Ga at 2.45 Å and 4 Ba (2 at 3.35, 1 at 3.39 and 1 at 3.40 Å)"}, "shortest_distances_of_other_pairs_Å": {"Ba–Ga": 3.7}, "lowest_mixture_of_other_formulas": [{"formula": "Ba5Ga2Se8", "space_group": "Cmce", "share_of_atoms": 0.536, "formation_energy_eV_per_atom": -1.884, "structure_is_from": "the Materials Project"}, {"formula": "Ba2Ga2Se5", "space_group": "Pbca", "share_of_atoms": 0.321, "formation_energy_eV_per_atom": -1.531, "structure_is_by_analogy": true}, {"formula": "BaSe3", "space_group": "P-42_1m", "share_of_atoms": 0.143, "formation_energy_eV_per_atom": -1.266, "structure_is_from": "the Materials Project"}], "energy_above_that_mixture_meV_per_atom": 28}, "measured": ["Measured on Ba2GaSe4 (P21/c): band gap 1.63 eV (UV/vis/NIR diffuse reflectance)."], "structure": {"cell": {"a": 7.438, "b": 6.273, "c": 9.374, "beta": 107.97}, "sites": [["Ba", "2e", 0.2127, 0.25, 0.4276], ["Ba", "2e", 0.2699, 0.25, 0.9457], ["Ga", "2e", 0.7471, 0.25, 0.8061], ["Se", "2e", 0.8895, 0.25, 0.069], ["Se", "2e", 0.9258, 0.25, 0.6344], ["Se", "4f", 0.5077, 0.013, 0.269]], "relaxed_in": "r²SCAN+rVV10", "before_relaxation": {"source": "a calculated one from the Alexandria database", "space_group": "P2_1/m", "cell": {"a": 7.704, "b": 6.301, "c": 9.504, "beta": 107.31}, "sites": [["Ba", "2e", 0.2226, 0.25, 0.4345], ["Ba", "2e", 0.2618, 0.25, 0.9422], ["Ga", "2e", 0.7532, 0.25, 0.8098], ["Se", "2e", 0.895, 0.25, 0.0702], ["Se", "2e", 0.9248, 0.25, 0.6338], ["Se", "4f", 0.499, 0.0119, 0.2633]]}}, "notes_on_the_results": {"notes": ["Through its 8 Se, Ba1 shares faces with 2 Ba, edges with 6 Ba and 3 Ga, and corners with 6 Ba and 2 Ga. Through its 8 Se, Ba2 shares faces with 2 Ba, edges with 6 Ba and 4 Ga, and corners with 6 Ba. Through its 4 Se, Ga shares edges with 7 Ba, and corners with 2 Ba.", "The crystal lies 35 meV per atom above another structure of this formula, one from the Materials Project in space group P2_1/c. That structure has a formation energy of −1.690 eV per atom and 30.4 Å³ per atom, and is listed with 56 atoms in its primitive cell. On its own mesh of k-points, that structure's gap is 1.3 eV in r²SCAN+rVV10. The Materials Project or the COD lists a sample in that space group.", "No moments survive from a start with parallel spins. The first, coarse run had moments, which died in the relaxation."], "on_the_method": {"known_error": "On compounds with a large volume per atom in our tests, it missed measured formation enthalpies by 0.06 eV per atom and volumes by 1.7% on average. Its competing phases and elements may have used any of our builds. Put on one zero, their energies agreed within 0.13 meV per atom in nine of ten, but about one magnetic run in fifty ended in another state."}}, "run_times": {"relaxation_and_ground_state": ["The learned potential PET-MAD, first guess at the structure, which DFT may not use (14 atoms): 11 s on 4 vCPUs (Intel Xeon).", "r²SCAN+rVV10 single point (14 atoms, 24 k-points, spin-polarised): 22 s on 4 vCPUs (AMD EPYC).", "r²SCAN+rVV10 single point, 3 runs (14 atoms): from 9 s (80 k-points, light settings) to 19 s (216 k-points) on 16 vCPUs (AMD EPYC), summing to 40 s.", "r²SCAN+rVV10 relaxation, 3 runs (14 atoms): from 33 s (216 k-points, 5 steps) to 42 s (100 k-points, spin-polarised, 6 steps) on 16 vCPUs (AMD EPYC), summing to 1.8 min.", "r²SCAN+rVV10 single point with band energies (14 atoms, 120 k-points, bands at 180 k-points): 24 s on 16 vCPUs (AMD EPYC).", "Together these used 49 vCPU-minutes."]}}